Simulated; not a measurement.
{"formula": "C13H8Cu2N3O4", "space_group": "Cc", "property": "refractive index and optical absorption", "method": {"name": "r²SCAN+rVV10 by independent particles, moved to HSE06's gap, without excitons, local fields, phonons or spin–orbit coupling", "program": "dft", "known_error": "We have no test on magnets, and in our tests on 54 other crystals with direct gaps over 1.2 eV, it missed the refractive index measured below the gap by 3% on average."}, "notes": ["The onsets share the error of HSE06's gap. In our tests on nine magnetic oxides of copper, HSE06's gap was always wider than the measured one, by 1.4 eV on average.", "The remaining notes are on the crystal's structure and ground state.", "r²SCAN binds monovalent Cu in oxides too weakly against divalent Cu and the metal, by about 0.1 eV for each Cu atom in our test against measurement. So it makes Cu₂O unstable against CuO and Cu, though the real one is stable.", "Without a U, the gap in r²SCAN+rVV10 of a compound with moments on an open d shell can be several times too narrow.", "r²SCAN+rVV10 can choose the wrong magnetic order, or give one to a crystal that really has none."], "caution": "Some of these results are doubtful; see the notes after them.", "structure": {"cell": {"a": 4.783, "b": 25.173, "c": 10.656, "beta": 95.97}, "sites": [["Cu", "4a", 0, 0.1131, 0], ["Cu", "4a", 0.0248, 0.131, 0.535], ["C", "4a", 0.046, 0.1895, 0.2112], ["C", "4a", 0.1079, 0.4353, 0.3077], ["C", "4a", 0.1103, 0.4763, 0.7248], ["C", "4a", 0.1331, 0.236, 0.2731], ["C", "4a", 0.1423, 0.3716, 0.0112], ["C", "4a", 0.3355, 0.2675, 0.225], ["C", "4a", 0.351, 0.2034, 0.0601], ["C", "4a", 0.3547, 0.4671, 0.8041], ["C", "4a", 0.4343, 0.3188, 0.2868], ["C", "4a", 0.4485, 0.2501, 0.1169], ["C", "4a", 0.4621, 0.4929, 0.3837], ["C", "4a", 0.4847, 0.026, 0.7279], ["C", "4a", 0.4878, 0.067, 0.1388], ["O", "4a", 0.1093, 0.1536, 0.7368], ["O", "4a", 0.1387, 0.3951, 0.6139], ["O", "4a", 0.2301, 0.0606, 0.0981], ["O", "4a", 0.3297, 0.33, 0.3887], ["N", "4a", 0.1516, 0.174, 0.106], ["N", "4a", 0.3432, 0.4446, 0.3847], ["N", "4a", 0.3976, 0.1276, 0.507], ["H", "4a", 0.016, 0.3961, 0.3109], ["H", "4a", 0.0405, 0.2477, 0.3571], ["H", "4a", 0.1146, 0.2276, 0.579], ["H", "4a", 0.1486, 0.0012, 0.9486], ["H", "4a", 0.2931, 0.035, 0.6684], ["H", "4a", 0.437, 0.1881, 0.9773], ["H", "4a", 0.3853, 0.3357, 0.744], ["H", "4a", 0.4602, 0.4291, 0.8044]], "relaxed_in": "r²SCAN+rVV10", "starting_structure": "a measured one from the Crystallography Open Database"}, "values": {"refractive_index_at_long_wavelengths": 1.78, "electronic_permittivity": 3.17, "refractive_index_at_589_nm": 1.82, "refractive_index_at_589_nm_by_polarisation": {"at 3° from c": 1.77, "along b": 1.84, "nearly perpendicular to the bc plane": 1.86}, "birefringence_at_long_wavelengths": 0.091, "birefringence_at_589_nm": 0.095, "abbe_number": 24, "onset_of_direct_absorption_at_1_per_μm_eV": 3.2, "onset_above_band_gap_eV": 0.07, "onset_of_direct_absorption_at_10_per_μm_eV": 5.53, "direct_absorption_at_589_nm_per_μm": 0, "efficiency_of_an_ideal_solar_cell_0.5_μm_thick_by_direct_absorption_percent": 1.0}, "ground_state": {"method": "r²SCAN+rVV10", "program": "dft", "energy_above_hull_meV_per_atom": 252, "magnetic_order": "antiferromagnetic", "kind_of_order_is_decided_in_this_method": false}, "notes_on_the_results": {"notes": ["Every transition is moved up by 1.82 eV, which makes the least direct gap 3.20 eV, as in HSE06. The band gap in HSE06 is 3.13 eV, and without phonons nothing is absorbed between the two.", "The transition across r²SCAN+rVV10's least direct gap, at Γ, is forbidden or nearly so: its Kane energy 2|p|²/m is under 0.01 eV. No transition at that point up to 3.0 eV higher has a mean Kane energy of 1 eV.", "Some polarisation reaches 1 per μm at 3.20 eV, but from 3.35 to 3.80 eV none does, and only at 3.93 eV do they all. The first polarisation lies nearly perpendicular to the ab plane and the last at 29° from a, 64° apart. In between, the strongest absorption falls back to 0.00 per μm, at 3.61 eV.", "Up to 10 eV, the mean ε₂, smoothed by 0.1 eV, has peaks of 0.57 at 4.2 eV and 4.5 at 6.6 eV.", "Sunlight (AM1.5G) offers 1.3 mA/cm² above the band gap of 3.13 eV, of which a film 500 nm thick on a mirror, with no reflection at its front, absorbs 0.4 by direct transitions. With only the radiative loss of a perfect absorber with that gap, a film's efficiency would be 1.0%. That is as uncertain as the absorption near the edge.", "The shift exceeds the gap that it corrects, so the strength of the absorption near the edge is uncertain. Where that absorption is strong, the index is uncertain too, even at long wavelengths. In a magnet one shift for all transitions is crude, and those within an ion's own shell, which colour many such crystals, are missing.", "A weaker band lies below the main absorption, and the onset at 1 per μm may be either's.", "The remaining notes are on the crystal's structure and ground state.", "The magnetic order is undecided, since the lowest states are too close to rank with confidence."]}, "run_times": {"this_property": ["HSE06 single point with band energies (60 atoms, 15 k-points, bands at 5 k-points, spin-polarised): 1.9 min on 32 vCPUs (AMD EPYC).", "r²SCAN+rVV10 single point with independent-particle optics (60 atoms, 81 k-points, 288 bands, k·p interpolation between the k-points, spin-polarised): 7.0 min on 16 vCPUs (AMD EPYC).", "r²SCAN+rVV10 single point with independent-particle optics (60 atoms, 81 k-points, 1 k-point for the optics, 73 empty bands, spin-polarised): 6.5 min on 16 vCPUs (AMD EPYC).", "Together these used 4.6 vCPU-hours."]}}